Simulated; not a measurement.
{"formula": "NH4(HF)4F", "space_group": "I4_1/a", "property": "band gap", "method": {"name": "HSE06, without phonons or spin–orbit coupling, but for the values that name the coupling", "program": "dft", "known_error": "In our tests on crystals of molecules or rare-gas atoms, HSE06's gap was 2 to 4.6 eV narrower than our G₀W₀'s and 3.8 narrower than one measured band gap, though 0.3 above one edge of absorption."}, "notes": ["Coordinates of k are in the reciprocal axes of the conventional cell."], "values": {"band_gap_eV": 9.85, "gap_type": "indirect, but nearly direct", "valence_top_at": "zone-boundary point k = (0.5, 0.5, 0)", "conduction_bottom_at": "Γ", "least_direct_gap_eV": 9.87, "least_direct_gap_at": "Γ", "band_gap_with_spin_orbit_eV": 9.85}, "structure": {"origin_choice": 2, "cell": {"a": 6.221, "c": 13.113}, "sites": [["N", "4a", 0, 0.25, 0.125], ["H", "16f", 0.0973, 0.1566, 0.1697], ["H", "16f", 0.1265, 0.1097, 0.6912], ["F", "4b", 0, 0.25, 0.625], ["F", "16f", 0.2091, 0.0144, 0.735]], "relaxed_in": "r²SCAN+rVV10", "starting_structure": "a measured one from the Crystallography Open Database"}, "ground_state": {"method": "r²SCAN+rVV10", "program": "dft", "energy_above_hull_meV_per_atom": 3, "band_gap_eV": 8.22, "magnetic_order": "none"}, "notes_on_the_results": {"notes": ["Spin–orbit coupling doesn't change the gap in r²SCAN on this structure, and so is taken not to change HSE06's.", "The remaining notes are on the crystal's structure and ground state.", "Its volume ends 9% smaller than in the measured structure from which it began. The calculation leaves out thermal and zero-point expansion."]}, "run_times": {"this_property": ["HSE06 single point with band energies (28 atoms, 3×3×3 k-mesh, bands at 5 k-points): 11 s on 16 vCPUs (AMD EPYC).", "r²SCAN single point (28 atoms, 36 k-points): 6 s on 4 vCPUs (AMD EPYC).", "r²SCAN single point (28 atoms, 144 k-points): 14 s on 16 vCPUs (Intel Xeon).", "r²SCAN single point with band energies (28 atoms, 36 k-points, bands at 49 k-points): 7 s on 16 vCPUs (AMD EPYC).", "r²SCAN single point with band energies (28 atoms, 36 k-points, bands at 6 k-points): 7 s on 4 vCPUs (AMD EPYC).", "r²SCAN+SOC single point with band energies (28 atoms, 36 k-points, with a search for the band edges over many further k-points): 8 s on 16 vCPUs (AMD EPYC).", "Together these used 12 vCPU-minutes.", "Of these, the runs added for a study of the band edges with spin–orbit coupling (methods run: r²SCAN, r²SCAN+SOC) used 8.6 vCPU-minutes.", "A calculation may also rest on runs that weren't added for it."]}}